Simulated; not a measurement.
{"formula": "Mg2Cd3Se5", "space_group": "I-4m2", "property": "surface energy and band edges", "of": {"face": "(1 0 1)", "terminations": ["Cd, with Se at 0.22 Å, Cd at 0.84 Å, Se at 1.06 Å and Mg at 1.69 Å beneath it as cut", "Se, with Cd at 0.22 Å, Se at 0.87 Å and Mg at 1.07 Å beneath it as cut"]}, "method": {"name": "r²SCAN+rVV10 on a slab", "program": "dft"}, "notes": ["The cut breaks 4.6 Cd–Se (2.64 Å) and 3.1 Mg–Se (2.57 Å) bonds per nm², for the two new faces together.", "The slab's two sides differ, so its energy and stress are their means, and any pair of numbers is in the order of the terminations.", "The slab is bare and stoichiometric. A learned potential (PET-OMat) chose its cut.", "The remaining notes are on the crystal's structure and ground state.", "The gap in r²SCAN+rVV10 is typically 20 to 30% too narrow, by our tests."], "caution": "Some of these results are doubtful; see the notes after them.", "structure": {"cell": {"a": 4.272, "c": 30.034}, "sites": [["Mg", "4e", 0, 0, 0.4008], ["Cd", "2a", 0, 0, 0], ["Cd", "4e", 0, 0, 0.1984], ["Se", "2c", 0, 0.5, 0.25], ["Se", "4f", 0, 0.5, 0.0518], ["Se", "4f", 0, 0.5, 0.6466]], "relaxed_in": "r²SCAN+rVV10", "starting_structure": "a calculated one, made by putting other elements into a structure from the Materials Project or the Crystallography Open Database and relaxing it with the learned potential PET-OMat", "slab": {"atoms": 50, "thickness_A": 21.1, "surface_cell": {"a": 4.27, "b": 15.32, "gamma": 98.0}}}, "values": {"mean_surface_energy_J_per_m2": null, "ionisation_energy_eV": null, "electron_affinity_eV": null}, "ground_state": {"method": "r²SCAN+rVV10", "program": "dft", "energy_above_hull_meV_per_atom": 12, "magnetic_order": "none"}, "notes_on_the_results": {"notes": ["As cut, the slab has an electric field inside, from a polar cut or from charge that passes between its sides, and it wasn't relaxed. Another termination of this face needn't have one. Such a field tilts a slab's levels, and makes its energy depend on its thickness. So its figures are unreliable, and none is given as a value."], "on_the_method": {"known_error": "None applies, since it gives no value."}}, "run_times": {"this_property": ["The learned potential PET-OMat, first guess at the structure, which DFT may not use (10 atoms): 10 s on 4 vCPUs (AMD EPYC).", "The learned potential PET-OMat, screening and relaxations of candidate slabs, 4 runs (at most 128 atoms): from 25 s (1 face) to 4.8 min (14 faces) on 16 vCPUs (Intel Xeon), summing to 6.7 min.", "r²SCAN+rVV10 relaxation in a fixed cell, 8 runs (cell with vacuum): from 19 s (20 atoms, 9 k-points, 5 steps) to 3.3 min (80 atoms, 4 k-points, 5 steps) on 16 vCPUs (AMD EPYC), summing to 8.9 min.", "r²SCAN+rVV10 single point, 15 runs: from 19 s (20 atoms, 16 k-points, cell with vacuum) to 4.5 min (50 atoms, 52 k-points, cell with vacuum) on 16 vCPUs, summing to 21 min.", "r²SCAN+rVV10 single point, 7 runs: from 10 s (10 atoms, 48 k-points) to 42 s (20 atoms, 16 k-points, cell with vacuum) on 4 vCPUs, summing to 2.7 min.", "r²SCAN+rVV10 single point with band energies, 4 runs (cell with vacuum): from 48 s (40 atoms, 16 k-points, bands at 16 k-points) to 3.6 min (80 atoms, 5 k-points, bands at 15 k-points) on 16 vCPUs (AMD EPYC), summing to 8.2 min.", "r²SCAN+rVV10 single point with band energies, 2 runs (10 atoms, bands at 1 k-point): 13 s (25 k-points) and 17 s (49 k-points) on 4 vCPUs (AMD EPYC).", "HSE06 single point (10 atoms, 49 k-points): 24 s on 16 vCPUs (AMD EPYC).", "HSE06 single point (50 atoms, 2 k-points, cell with vacuum): 48 min on 32 vCPUs (AMD EPYC).", "HSE06 single point, 3 runs (cell with vacuum): from 3.6 min (20 atoms, 4 k-points) to 57 min (50 atoms, 3 k-points) on 16 vCPUs (AMD EPYC), summing to 65 min.", "Together these used 55 vCPU-hours.", "These runs were for 6 cuts of its faces together."]}}